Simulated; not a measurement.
{"material": "amorphous Si₀.₇Nd₀.₃O₁.₈₅ on GaN", "family": "amorphous insulators on GaN and silicon carbide", "design": {"channel": "GaN", "host": "Si", "guest": "Nd", "share": 0.3, "nitrogen": 0}, "what": "one cell of amorphous Si₀.₇Nd₀.₃O₁.₈₅", "formula": "Nd12O74Si28", "method": "Quenched from the melt with the learned potential PET-MAD, which also gave the vibrations, and relaxed with its cell in r²SCAN (our DFT code). The gap with vibrations is from one snapshot, so its difference from the gap at rest is noisy. A gap is at Γ. It passes over one filled level for every 20 anions, and up to as many empty ones that are spread over fewer than ten atoms. The optical permittivity is from r²SCAN in VASP.", "check_against_measurements": {"summary": "Barriers for holes were compared with 18 photoemission values from three groups, mostly of simple oxides on GaN. A change of insulator within one group's values was 0.63 eV off, against 1.03 eV for predicting no change, but among the metal oxides alone it was hardly better than predicting no change. Barriers for electrons failed the same check (1.6 eV off, no better than no change), and oxynitrides, the interface's own dipole and the other properties are unchecked.", "properties": {"barrier for holes": {"bar": "missed, with an error in a change of 0.63 eV, where 0.5 was allowed and predicting no change gives 1.03", "least_change_taken_as_resolved": "0.65 eV"}}, "failed": {"barrier for electrons": "an error in a change of 1.63 eV, against a bar of 0.50 and 1.60 for predicting no change"}}, "known_limit": "Against 12 measured cases on GaN and SiC, ten of this method's conduction edges were within about 0.8 eV, as often high as low. MgO's was about 3 eV too low, and that of an oxide of Al and Ti 1.5 eV too high. So a change in the barrier for electrons between insulators was no better than predicting none. Where our DFT code holds a lanthanide's 4f shell in the core, it uses pslibrary's PAW files with an added f projector. That projector was set by agreement with VASP, so a repeat in VASP isn't wholly independent.", "caveats": ["The learned potential treated Nd as La. DFT has Nd with its 4f shell in the core, so the edges leave out any 4f levels.", "By our own rule, a cell is partly crystallised if its cations' strongest Bragg peak is over half a perfect crystal's. Glassy ones have 0.15 to 0.4 of it, and some lie between.", "The hybrid's gaps of these glasses can miss those of real films by about 2 eV either way. Silica's is 9.9 eV against a measured 8.9 (Afanas'ev and Stesmans, 2000), and MgO's barriers on GaN are 2.3 eV for holes and 0.1 for electrons, against a measured 1.2 and 2.8 (Supardan and colleagues, 2019)."], "quench_ps": 14.1, "partly_crystallised": false, "density_g_cm3": 3.731, "optical_permittivity_zz": 2.756, "gap_ev": {"r2scan": 4.805, "hse06": 5.893, "dielectric_dependent_pbe0": 7.748, "dielectric_dependent_pbe0_with_vibrations": 7.724}, "cations": {"Nd": {"anions_around": 7.0, "median_bond_angstrom": 2.486}, "Si": {"anions_around": 4.0, "median_bond_angstrom": 1.629}}, "largest_force_left_ev_angstrom": 0.045, "structure_from_learned_potential": {"lattice_angstrom": [[11.854, 0.0, 0.0], [0.0, 11.854, 0.0], [0.0, 0.0, 11.854]], "sites_fractional": [["O", 0.5288, 0.8809, 0.4879], ["O", 0.6411, 0.2134, 0.2622], ["O", 0.8444, 0.0819, 0.9949], ["Si", 0.0109, 0.081, 0.5073], ["Nd", 0.1988, 0.7565, 0.2287], ["O", 0.1691, 0.3216, 0.9517], ["O", 0.8539, 0.4647, 0.0775], ["Si", 0.0857, 0.8255, 0.9414], ["Si", 0.3835, 0.4212, 0.2465], ["O", 0.3093, 0.1216, 0.2701], ["Nd", 0.5436, 0.4117, 0.8197], ["O", 0.3921, 0.7537, 0.6037], ["O", 0.6982, 0.5038, 0.701], ["Nd", 0.2816, 0.3321, 0.6132], ["Si", 0.0208, 0.2988, 0.6637], ["Nd", 0.7493, 0.2456, 0.0614], ["Si", 0.7983, 0.0788, 0.603], ["O", 0.3861, 0.734, 0.3849], ["Si", 0.3957, 0.6155, 0.6202], ["O", 0.1142, 0.5024, 0.8424], ["O", 0.5399, 0.5963, 0.3006], ["O", 0.1587, 0.8246, 0.622], ["Si", 0.3696, 0.5701, 0.0526], ["Si", 0.0692, 0.2454, 0.9016], ["O", 0.3108, 0.9189, 0.491], ["O", 0.1096, 0.2112, 0.2549], ["O", 0.2838, 0.3347, 0.2242], ["Nd", 0.0104, 0.5829, 0.0096], ["O", 0.4514, 0.5942, 0.9429], ["Si", 0.4422, 0.1459, 0.7156], ["O", 0.0437, 0.7281, 0.8553], ["O", 0.991, 0.0378, 0.1581], ["O", 0.0666, 0.1271, 0.9671], ["O", 0.5093, 0.0312, 0.2219], ["O", 0.2867, 0.6972, 0.8006], ["Si", 0.9719, 0.0431, 0.0181], ["Si", 0.6192, 0.0773, 0.2921], ["O", 0.8663, 0.7189, 0.0168], ["O", 0.0757, 0.5904, 0.2392], ["O", 0.7042, 0.6968, 0.4042], ["O", 0.3615, 0.6871, 0.1193], ["O", 0.0153, 0.2129, 0.5539], ["O", 0.73, 0.0114, 0.2581], ["Si", 0.7753, 0.7648, 0.9257], ["O", 0.4739, 0.5725, 0.512], ["O", 0.4272, 0.4726, 0.1285], ["O", 0.7858, 0.1793, 0.5126], ["O", 0.2448, 0.266, 0.4338], ["O", 0.9858, 0.9148, 0.9809], ["O", 0.6142, 0.0955, 0.0136], ["Si", 0.4971, 0.1559, 0.9758], ["Si", 0.1728, 0.8905, 0.5032], ["O", 0.3392, 0.5231, 0.3304], ["O", 0.1865, 0.9044, 0.8965], ["Si", 0.9931, 0.1422, 0.2466], ["O", 0.7208, 0.624, 0.185], ["O", 0.3314, 0.9231, 0.1626], ["O", 0.0936, 0.4032, 0.6226], ["O", 0.1121, 0.7562, 0.0578], ["Nd", 0.2949, 0.9058, 0.7526], ["Si", 0.4067, 0.8247, 0.4874], ["O", 0.2808, 0.5475, 0.6111], ["Nd", 0.7024, 0.0019, 0.8502], ["O", 0.5041, 0.0471, 0.6381], ["O", 0.8925, 0.231, 0.2225], ["O", 0.6927, 0.3829, 0.4145], ["O", 0.0842, 0.2308, 0.7653], ["O", 0.4733, 0.6041, 0.7343], ["O", 0.1298, 0.0212, 0.5165], ["O", 0.9708, 0.0986, 0.3763], ["O", 0.6852, 0.4063, 0.1982], ["O", 0.3269, 0.4088, 0.8155], ["Si", 0.6223, 0.3441, 0.306], ["Si", 0.5781, 0.0012, 0.5316], ["Si", 0.2366, 0.2327, 0.3043], ["Si", 0.3783, 0.0492, 0.1796], ["O", 0.8091, 0.8523, 0.8289], ["O", 0.7018, 0.9806, 0.5832], ["Nd", 0.8184, 0.8537, 0.1749], ["Si", 0.8543, 0.3634, 0.8317], ["O", 0.3934, 0.1107, 0.0554], ["Nd", 0.874, 0.3016, 0.4096], ["O", 0.8707, 0.6372, 0.6764], ["Nd", 0.093, 0.6306, 0.6879], ["O", 0.7924, 0.1157, 0.7319], ["O", 0.478, 0.1039, 0.8453], ["O", 0.8667, 0.5057, 0.2979], ["Nd", 0.4957, 0.8379, 0.0744], ["Si", 0.4152, 0.6822, 0.8382], ["O", 0.5205, 0.2886, 0.9734], ["Si", 0.222, 0.4382, 0.8951], ["O", 0.4623, 0.8072, 0.8669], ["O", 0.8729, 0.4994, 0.8456], ["O", 0.4883, 0.363, 0.3122], ["O", 0.9448, 0.3039, 0.9191], ["O", 0.4829, 0.2735, 0.6891], ["O", 0.6849, 0.8371, 0.0043], ["O", 0.7185, 0.6556, 0.8607], ["Si", 0.435, 0.6038, 0.3844], ["O", 0.8938, 0.3342, 0.7016], ["O", 0.3099, 0.1332, 0.6969], ["O", 0.2508, 0.5193, 0.0067], ["Si", 0.9686, 0.6119, 0.3218], ["Si", 0.7854, 0.5034, 0.1842], ["Nd", 0.7784, 0.5683, 0.5143], ["O", 0.9176, 0.0129, 0.5761], ["O", 0.7316, 0.3262, 0.8735], ["O", 0.5787, 0.083, 0.4238], ["Si", 0.7881, 0.5808, 0.7691], ["O", 0.1313, 0.8296, 0.3922], ["O", 0.9159, 0.7315, 0.2809], ["O", 0.972, 0.5905, 0.4573], ["O", 0.6114, 0.8008, 0.227], ["Si", 0.6445, 0.6838, 0.2846]]}, "structure_after_r2scan": {"lattice_angstrom": [[12.005, -0.189, -0.211], [-0.189, 11.796, -0.229], [-0.211, -0.229, 11.644]], "sites_fractional": [["O", 0.5215, 0.8736, 0.4921], ["O", 0.6625, 0.213, 0.2801], ["O", 0.8422, 0.0815, 0.9966], ["Si", 0.0069, 0.0741, 0.5077], ["Nd", 0.2041, 0.7672, 0.2201], ["O", 0.1555, 0.3326, 0.9575], ["O", 0.8624, 0.471, 0.0865], ["Si", 0.0839, 0.832, 0.9325], ["Si", 0.3849, 0.4098, 0.2406], ["O", 0.3436, 0.1159, 0.2757], ["Nd", 0.5429, 0.4168, 0.8116], ["O", 0.3819, 0.7521, 0.607], ["O", 0.6967, 0.4985, 0.6923], ["Nd", 0.2719, 0.3387, 0.6187], ["Si", 0.0126, 0.3018, 0.6601], ["Nd", 0.7816, 0.2606, 0.0596], ["Si", 0.8004, 0.0637, 0.6124], ["O", 0.3729, 0.7318, 0.382], ["Si", 0.393, 0.6134, 0.615], ["O", 0.0944, 0.5042, 0.8412], ["O", 0.5338, 0.6066, 0.2935], ["O", 0.1558, 0.8216, 0.6175], ["Si", 0.3624, 0.5685, 0.0557], ["Si", 0.0579, 0.2505, 0.9028], ["O", 0.3085, 0.9206, 0.4993], ["O", 0.1331, 0.1656, 0.2596], ["O", 0.287, 0.3164, 0.2247], ["Nd", 0.0011, 0.5975, 0.0016], ["O", 0.4423, 0.5949, 0.9469], ["Si", 0.4412, 0.1407, 0.7163], ["O", 0.0416, 0.7271, 0.8476], ["O", 0.9883, 0.0197, 0.1512], ["O", 0.0569, 0.1364, 0.9726], ["O", 0.5317, 0.0258, 0.2031], ["O", 0.2772, 0.6857, 0.7952], ["Si", 0.9677, 0.0405, 0.0106], ["Si", 0.6347, 0.0726, 0.2904], ["O", 0.859, 0.7325, 0.0125], ["O", 0.0773, 0.6133, 0.2457], ["O", 0.7025, 0.6896, 0.4193], ["O", 0.3631, 0.6846, 0.1318], ["O", 0.0039, 0.2109, 0.548], ["O", 0.7492, 0.0181, 0.2631], ["Si", 0.7624, 0.7727, 0.9224], ["O", 0.4742, 0.5819, 0.5083], ["O", 0.4152, 0.4643, 0.1209], ["O", 0.7764, 0.1602, 0.5219], ["O", 0.2611, 0.2536, 0.4401], ["O", 0.9836, 0.9218, 0.9478], ["O", 0.6294, 0.1396, 0.0187], ["Si", 0.5072, 0.1772, 0.974], ["Si", 0.1706, 0.8931, 0.5028], ["O", 0.3436, 0.5108, 0.3277], ["O", 0.1904, 0.9056, 0.8983], ["Si", 0.0053, 0.1255, 0.2458], ["O", 0.7217, 0.6201, 0.1933], ["O", 0.3462, 0.9246, 0.1472], ["O", 0.0869, 0.4047, 0.6186], ["O", 0.1004, 0.7719, 0.0567], ["Nd", 0.2954, 0.9001, 0.7547], ["Si", 0.3974, 0.8232, 0.4912], ["O", 0.2819, 0.5374, 0.5971], ["Nd", 0.6987, 0.0159, 0.8604], ["O", 0.5113, 0.0583, 0.6302], ["O", 0.9197, 0.2249, 0.2166], ["O", 0.6994, 0.3899, 0.4213], ["O", 0.0734, 0.2347, 0.7639], ["O", 0.4662, 0.6023, 0.7356], ["O", 0.1265, 0.0227, 0.523], ["O", 0.9671, 0.0844, 0.3725], ["O", 0.7012, 0.4006, 0.202], ["O", 0.3034, 0.4164, 0.8123], ["Si", 0.63, 0.346, 0.3072], ["Si", 0.5805, 0.9952, 0.5315], ["Si", 0.2552, 0.2131, 0.3087], ["Si", 0.3992, 0.0507, 0.17], ["O", 0.7858, 0.8581, 0.8233], ["O", 0.6987, 0.9675, 0.5926], ["Nd", 0.8175, 0.8534, 0.1799], ["Si", 0.8444, 0.3645, 0.825], ["O", 0.4098, 0.1228, 0.0532], ["Nd", 0.8502, 0.265, 0.4009], ["O", 0.8723, 0.6346, 0.6844], ["Nd", 0.0906, 0.6304, 0.679], ["O", 0.8056, 0.1093, 0.7425], ["O", 0.4997, 0.1088, 0.8436], ["O", 0.8762, 0.5166, 0.313], ["Nd", 0.499, 0.8243, 0.0826], ["Si", 0.4033, 0.6775, 0.8401], ["O", 0.5026, 0.3097, 0.9587], ["Si", 0.2038, 0.4465, 0.894], ["O", 0.4498, 0.8052, 0.8746], ["O", 0.8614, 0.5012, 0.8524], ["O", 0.4983, 0.3583, 0.2969], ["O", 0.933, 0.3046, 0.9158], ["O", 0.4593, 0.2749, 0.6909], ["O", 0.6779, 0.8439, 0.0072], ["O", 0.7095, 0.6545, 0.8579], ["Si", 0.4322, 0.6066, 0.378], ["O", 0.8881, 0.3384, 0.6947], ["O", 0.3143, 0.0988, 0.7126], ["O", 0.2377, 0.5333, 0.0073], ["Si", 0.9776, 0.6319, 0.3344], ["Si", 0.7953, 0.508, 0.1954], ["Nd", 0.7943, 0.5653, 0.5122], ["O", 0.9165, 0.0038, 0.5757], ["O", 0.7241, 0.3256, 0.8671], ["O", 0.5849, 0.0662, 0.4174], ["Si", 0.7831, 0.5806, 0.7686], ["O", 0.1325, 0.8397, 0.3808], ["O", 0.9106, 0.7406, 0.2928], ["O", 0.9887, 0.6169, 0.473], ["O", 0.627, 0.8028, 0.2358], ["Si", 0.6487, 0.6843, 0.2934]]}, "run_times": ["r²SCAN and HSE06 on the channel's crystal in our DFT code (4 atoms): 11 s on 16 vCPUs (Intel Xeon).", "melt, quench and vibrations of the glass with PET-MAD, 6 runs (114 atoms): 889 to 2,690 s each on 4 vCPUs (AMD EPYC, Intel Xeon).", "r²SCAN relaxation of the glass in our DFT code, 6 runs (114 atoms): 213 to 522 s each on 16 vCPUs (AMD EPYC, Intel Xeon).", "levels of the glass in our DFT code, once with HSE06 and twice with dielectric-dependent PBE0, 6 runs (114 atoms): 243 to 444 s each on 16 vCPUs (AMD EPYC, Intel Xeon).", "melt and quench of the insulator on the channel with PET-MAD, 10 runs (291 atoms): 892 to 2,633 s each on 16 vCPUs (AMD EPYC, Intel Xeon).", "r²SCAN relaxation of the stack in our DFT code, 10 runs (381 atoms): 456 to 817 s each on 16 vCPUs (AMD EPYC)."]}